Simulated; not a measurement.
{"formula": "ScSbTe3", "space_group": "Pnma", "property": "point defect", "of": {"defect": "interstitial Sc"}, "method": {"name": "r²SCAN+rVV10 supercell at one k-point, searched from several starting structures in PBEsol, corrected for its size, and set against HSE06's band edges", "program": "VASP 6.6.1, with our DFT code for the band edges and the permittivity, and pydefect 0.10.1 for the correction", "known_error": "This sort of defect wasn't checked systematically, but donors' levels deeper than 0.1 eV were 0.4 eV from measured ones on average, and anion vacancies' 0.6 eV; formation energies were 0.5 eV off for Schottky and Frenkel pairs, nearly all in halides, and a like calculation of neutral oxygen vacancies was 0.8 eV off."}, "notes": ["Charges from +3 to −1 were calculated, in a supercell of 60 atoms whose images lie 10.5 Å apart. There, at one mean-value k-point, away from Γ, VASP relaxed 14 defect structures with PBEsol, and then, with r²SCAN+rVV10, the best at each charge that the defect held. A relaxation stops, often at its first step in the second functional, once it is predicted to gain under 4 meV more in the first or 8 meV in the second, and that gain is counted. One that runs out of steps may have up to 50 meV left. The size correction (after Kumagai and Oba) uses a static permittivity of 19 to 35 by axis.", "Where Sc has a partly filled d or f shell, its levels are less sure, since r²SCAN misplaces such a shell.", "Each charge's spin was chosen at a k-point that splits degenerate levels, and in PBEsol unless another came close there, so a higher one may be the true one. Only its likeliest places were calculated, so a lower one may have been missed. Only the nearest neighbours are listed, so longer bonds may be left out.", "The remaining notes are on the crystal's structure and ground state.", "Without spin–orbit coupling, a narrow gap in r²SCAN+rVV10 of a compound of Sb, Te, Hg or Tl can be too wide as well as too narrow.", "With spin–orbit coupling a gap in r²SCAN+rVV10 is usually too narrow, so it needn't be nearer the real one than the gap without."], "caution": "The crystal's structure or ground state is in some doubt; see the notes after the results.", "structure": {"cell": {"a": 10.54, "b": 4.187, "c": 14.708}, "sites": [["Sc", "4c", 0.1518, 0.25, 0.0357], ["Sb", "4c", 0.047, 0.25, 0.6447], ["Te", "4c", 0.1666, 0.25, 0.4688], ["Te", "4c", 0.2885, 0.25, 0.2102], ["Te", "4c", 0.4944, 0.25, 0.6212]], "relaxed_in": "r²SCAN+rVV10", "starting_structure": "a calculated one from the Alexandria database"}, "values": {"host_band_gap_eV": 1.15, "stable_charges": [3, 2, 0], "transition_levels": [{"charges": "+3/+2", "above_valence_band_eV": 0.6, "below_conduction_band_eV": 0.56}, {"charges": "+2/0", "above_valence_band_eV": 0.78, "below_conduction_band_eV": 0.37}], "formation_energy_with_fermi_level_at_valence_band_top_eV": {"+3": 0.59, "+2": 1.18, "+1": 2.3, "0": 2.75, "-1": 4.21}, "formation_energy_with_fermi_level_in_mid_gap_eV": 2.32, "growth_for_these_energies": {"favours_the_defect": "most", "chemical_potentials_from_elements_at_0_K_eV": {"Sc": -3.3}, "in_equilibrium_with": ["the phases into which the crystal would decompose, in its place", "solid Sb₂Te₃ from the Materials Project", "solid Sc₂Te₃ from the Materials Project", "solid Sb₈Te₉"]}, "opposite_growth": {"chemical_potentials_from_elements_at_0_K_eV": {"Sc": -3.6}, "in_equilibrium_with": ["the phases into which the crystal would decompose, in its place", "elemental Te", "solid Sc₂Te₃ from the Materials Project"], "adds_to_formation_energy_eV": 0.3}, "unpaired_electrons": {"+3": 0, "+2": 1, "0": 1}, "capture_of_a_carrier": {"charge_before": 2, "captures": "hole", "zero_phonon_line_eV": 0.6, "relaxation_energy_eV": 0.2, "mean_phonon_energy_meV": 22, "huang_rhys_factor": 9.0, "classical_barrier_to_nonradiative_capture_eV": 0.2, "emission_peak_if_radiative_eV": 0.4, "emission_width_at_300_K_eV": 0.25}}, "ground_state": {"method": "r²SCAN+rVV10", "program": "our DFT code", "energy_above_hull_meV_per_atom": 21, "magnetic_order": "none"}, "notes_on_the_results": {"notes": ["Aligned by the mean electrostatic potential, HSE06's valence-band top lies 0.16 eV below r²SCAN+rVV10's, and its conduction-band bottom 0.17 eV above r²SCAN+rVV10's, whose gap is 0.83 eV with the supercell's settings. These values leave out spin–orbit coupling, which narrows the ground state's gap by 0.16 eV. Unless it is said below, a deep level stays put while those edges move, so its depth changes by that edge's shift.", "The level (+2/0) takes more than one electron at once (negative U), and there the charge +1 lies 0.33 eV higher. No negative state was found to be stable in the gap (though the crossing (0/−1) lies only 0.31 eV inside the conduction band).", "At a charge of +3, it has 5 Te at 2.82 to 2.94 Å, 1 Sb at 3.16 Å and 1 Sc at 3.36 Å. At a charge of +2, with one unpaired electron and 73% of the atoms' spin on two Sc, it has 5 Te at 2.84 to 2.97 Å, 1 Sc at 3.14 Å and 1 Sb at 3.17 Å. At a charge of 0, with one unpaired electron and 48% of the atoms' spin on one Sb and one Sc, it has 4 Te at 2.72 to 2.94 Å, 3 Sb at 3.02 to 3.25 Å and 1 Sc at 3.28 Å, and one Sb atom has moved 1.1 Å away from it.", "At a charge of −1 it or the atoms near it can rearrange, but the best such structure that was found misses being stable by 0.31 eV where it comes nearest: it has 4 Te at 2.74 to 2.91 Å, 3 Sb at 3.01 to 3.15 Å and 1 Sc at 3.17 Å, and 2 Sb atoms have moved 0.6 to 0.8 Å off their sites.", "These energies put the crystal 21 meV per atom above its competing phases of other formulas, which is within the functional's error, so it is taken as level with them, which narrows the chemical potentials' range or fixes them. From its element at 0 K, whatever else that would form, it costs 3.30 eV less.", "At a charge of +2 the defect can capture a hole from the valence-band top, which frees 0.60 eV. The atoms then move, by 2.8 amu^½ Å in mass-weighted distance, and give 0.20 eV to phonons, so the emission peaks at 0.40 eV. Of that relaxation, 0.07 eV is the correction for the cell's size, mostly for the ions' polarisation beyond it. The motion and its forces are only those within the cell. By the forces that set off that motion, the phonons' mean energy is 22 meV, and so the Huang–Rhys factor is 9.0. That makes the band 0.16 eV wide at half its height in the cold, and 0.25 eV at 300 K. The two states' parabolas cross 0.20 eV up, which is the classical barrier to capture without light. Any error in HSE06's gap passes into these energies. Stiff modes rule the phonons' mean energy, so the Huang–Rhys factor is a lower bound. In our tests in GaN, this method's emission peaks were 0.15 to 0.9 eV too low.", "The remaining notes are on the crystal's structure and ground state.", "The ground state's band edges weren't searched for again with spin–orbit coupling, so its gap with that may be too wide."]}, "run_times": {"this_property": ["Our DFT code, r²SCAN single point, 2 runs (20 atoms): 11 s (16 k-points) and 35 s (60 k-points) on 4 vCPUs.", "Our DFT code, r²SCAN single point with band energies, 2 runs (20 atoms, 48 k-points): 9 s (bands at 12 k-points) and 27 s (bands at 75 k-points) on 16 vCPUs (AMD EPYC).", "Our DFT code, r²SCAN single point with band energies (20 atoms, 32 k-points, bands at 4 k-points): 28 s on 4 vCPUs (Intel Xeon 6975P-C).", "Our DFT code, HSE06 single point with band energies (20 atoms, 24 k-points, bands at 5 k-points): 6.2 min on 32 vCPUs (AMD EPYC).", "Our DFT code, r²SCAN DFPT Γ-point phonons, permittivity and Born charges with their ground state (20 atoms, 48 k-points, 180-point k-mesh for the density and further k-points of its own for the field's response): 19 s on one H100 GPU.", "Our DFT code, r²SCAN DFPT Γ-point phonons with their ground state (20 atoms, 144 k-points): 6.0 min on 16 vCPUs (AMD EPYC).", "pydefect, finite-size charge corrections, 23 runs: 2 to 5 s each on 4 vCPUs, summing to 60 s.", "Its runs, timed or not, include those on the perfect crystal, and any on an element, but not those behind its hull of competing phases."]}}